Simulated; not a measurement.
{"formula": "Ce6RuBr10", "space_group": "P-1", "property": "a calculation that gave no result", "of": {"calculation": "a fit to the energies of spin orders", "settings": {"transition": "Néel"}}, "method": {"name": "a fit to the energies of spin orders, for the crystal as relaxed in r²SCAN+U (U = 1 eV on Ce)", "program": "The DFT code for the ground state"}, "notes": ["The remaining notes are on the crystal's structure and ground state.", "r²SCAN+U can choose the wrong magnetic order, or give one to a crystal that really has none."], "caution": "The crystal's structure or ground state is in some doubt; see the notes after the results.", "structure": {"cell": {"a": 7.762, "b": 9.489, "c": 9.501, "alpha": 109.51, "beta": 106.89, "gamma": 97.38}, "sites": [["Ce", "2i", 0.0257, 0.903, 0.7016], ["Ce", "2i", 0.1264, 0.759, 0.0481], ["Ce", "2i", 0.3827, 0.2011, 0.1534], ["Ru", "1a", 0, 0, 0], ["Br", "2i", 0.0904, 0.8293, 0.3715], ["Br", "2i", 0.1919, 0.6388, 0.7341], ["Br", "2i", 0.2555, 0.4618, 0.0832], ["Br", "2i", 0.3649, 0.283, 0.4713], ["Br", "2i", 0.4501, 0.0782, 0.8254]], "relaxed_in": "r²SCAN+U (U = 1 eV on Ce)", "starting_structure": "a guess, made by putting other elements into another crystal's structure, and relaxing or resizing it with learned potentials"}, "ground_state": {"method": "r²SCAN+U", "program": "dft", "energy_above_hull_meV_per_atom": 0, "magnetic_order": "antiferromagnetic", "kind_of_order_is_decided_in_this_method": false}, "notes_on_the_results": {"notes": ["The calculation in r²SCAN+U (U = 1 eV on Ce) gave no ordering temperature. The couplings were to be fitted to the energies of collinear orders. 15 runs were made, in cells of up to 34 atoms, of which 8 are left out, for moments that changed their sizes or directions. The k-meshes have 18 to 36 points. That leaves too few to fix the couplings, so there are no values. Spins that turn over or change size with their order don't follow a Heisenberg model.", "The remaining notes are on the crystal's structure and ground state.", "One compound that might be among its lowest competing phases, Ce₃RuBr₃ (structure by analogy, space group P2_1/m, with 14 atoms in its primitive cell), went uncalculated, so the energy above the hull may be too low.", "The magnetic order is undecided, since the lowest states are too close to rank with confidence.", "The gap depends on the order: in r²SCAN+U and on the same k-points, another state, with a net moment of 8.0 μB per formula unit, has a gap that is 0.08 eV narrower.", "The crystal has moments on Ru, which has no U, and in our tests on such compounds the gap in r²SCAN+U was typically a third of HSE06's.", "The ground state leaves out spin–orbit coupling, which is strong on Ru, and can change or remove the moments, and with them the order and any gap."]}, "run_times": {"this_calculation": ["r²SCAN+U single point, 15 runs (spin-polarised): from 2.4 min (17 atoms, 36 k-points) to 22 min (34 atoms, 18 k-points) on 16 vCPUs (Intel Xeon), summing to 1.8 h."]}}